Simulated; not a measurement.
{"formula": "C13H8N4O", "space_group": "P-1", "property": "spin–orbit splittings at the band edges", "method": {"name": "r²SCAN with spin–orbit coupling", "program": "dft", "known_error": "In our tests on 11 semiconductors with no atom heavier than tellurium, r²SCAN's split-off energies were typically 5% under the measured ones (in Carrier and Wei, arXiv:cond-mat/0403409), while its gaps are usually too narrow, and its spin splittings have had only one test against measurement (Sakano et al., arXiv:1205.3005)."}, "notes": ["The bands, and so the gap, were made self-consistent with spin–orbit coupling, with no atom moved.", "The crystal has an inversion, which with time reversal keeps every level twofold, so no band's spins are split.", "Coordinates of k are in the reciprocal axes of the conventional cell.", "The remaining notes are on the crystal's structure and ground state.", "In a crystal of molecules, the gap in r²SCAN+rVV10 was typically 35 to 45% narrower than by G₀W₀ in our tests."], "values": {"r²SCAN_gap_without_the_coupling_eV": 3.39, "r²SCAN_gap_with_the_coupling_eV": 3.39, "valence_top_at": "near k = (0.04, 0.42, 0.33)", "conduction_bottom_at": "Γ", "valence_spin_splitting_meV": 0, "valence_spin_splitting_coefficient_α_eV_Å": 0, "conduction_spin_splitting_meV": 0, "conduction_spin_splitting_coefficient_α_eV_Å": 0}, "structure": {"cell": {"a": 5.536, "b": 7.994, "c": 12.122, "alpha": 104.04, "beta": 90, "gamma": 96.26}, "sites": [["C", "2i", 0.0202, 0.3338, 0.0954], ["C", "2i", 0.0806, 0.8693, 0.2174], ["C", "2i", 0.1551, 0.193, 0.2435], ["C", "2i", 0.1862, 0.0058, 0.1654], ["C", "2i", 0.1961, 0.3283, 0.1765], ["C", "2i", 0.279, 0.1697, 0.4408], ["C", "2i", 0.2851, 0.6264, 0.5687], ["C", "2i", 0.3236, 0.2366, 0.3456], ["C", "2i", 0.3301, 0.6981, 0.4764], ["C", "2i", 0.4097, 0.439, 0.1887], ["C", "2i", 0.439, 0.9858, 0.1381], ["C", "2i", 0.4493, 0.2031, 0.5297], ["C", "2i", 0.4606, 0.657, 0.6549], ["H", "2i", 0.0341, 0.819, 0.7308], ["H", "2i", 0.0832, 0.9903, 0.0859], ["H", "2i", 0.1085, 0.0903, 0.4442], ["H", "2i", 0.1204, 0.543, 0.5749], ["H", "2i", 0.1953, 0.6748, 0.4078], ["H", "2i", 0.3507, 0.5887, 0.0772], ["H", "2i", 0.3671, 0.3691, 0.8498], ["H", "2i", 0.4103, 0.1519, 0.6035], ["O", "2i", 0.4099, 0.5712, 0.7395], ["N", "2i", 0.0129, 0.232, 0.7384], ["N", "2i", 0.128, 0.6685, 0.9732], ["N", "2i", 0.3592, 0.025, 0.8822], ["N", "2i", 0.4647, 0.5654, 0.1363]], "relaxed_in": "r²SCAN+rVV10", "starting_structure": "a measured one from the Crystallography Open Database"}, "ground_state": {"method": "r²SCAN+rVV10", "program": "dft", "energy_above_hull_meV_per_atom": 310, "magnetic_order": "none"}, "notes_on_the_results": {"notes": ["Without the coupling, neither edge is a threefold level that lies clear of the other bands, so no split-off energy is given.", "The remaining notes are on the crystal's structure and ground state.", "Its volume ends 7% smaller than in the measured structure from which it began. The calculation leaves out thermal and zero-point expansion."]}, "run_times": {"this_property": ["r²SCAN single point, 2 runs (52 atoms): 12 s (24 k-points) and 32 s (80 k-points) on 16 vCPUs (Intel Xeon).", "r²SCAN single point with band energies, 3 runs (52 atoms, 24 k-points): from 11 s (bands at 15 k-points) to 23 s (bands at 109 k-points) on 16 vCPUs (Intel Xeon), summing to 50 s.", "r²SCAN+SOC single point with band energies (52 atoms, 24 k-points, with a search for the band edges over many further k-points): 28 s on 16 vCPUs (Intel Xeon).", "Together these used 33 vCPU-minutes."]}}